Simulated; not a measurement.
{"formula": "Cd2TeSe", "space_group": "R3m", "property": "large polarons", "method": {"name": "r²SCAN+rVV10, by Fröhlich's model and Feynman's solution of it, from the band masses, the Born charges and the vibrations at Γ, with the response to a field in r²SCAN", "program": "dft", "known_error": "In our tests on six simple semiconductors and halides, the electrons' coupling lay within 20% of the value that follows from measurements in five (listed by Devreese, arXiv:cond-mat/0004497) and was half of it in CuCl (whose measured phonon we took from memory), and holes, edges of d or f bands and compounds of Pb, Bi or Po weren't tested."}, "notes": ["Spin–orbit coupling is left out. Where the edge is made of the p, d or f levels of Te or Se, it can change a mass severalfold, and the other values change with the mass.", "Masses are in electron masses, at the polar phonons' energy from each band edge, and α is the Fröhlich coupling. The model leaves out short-range forces, which can trap a carrier whatever its α.", "The remaining notes are on the crystal's structure and ground state.", "Without spin–orbit coupling, a narrow gap in r²SCAN+rVV10 of a compound of Sb, Te, Hg or Tl can be too wide as well as too narrow.", "With spin–orbit coupling a gap in r²SCAN+rVV10 is usually too narrow, so it needn't be nearer the real one than the gap without."], "caution": "Some of these results are doubtful; see the notes after them.", "values": {"electron_frohlich_coupling": 0.316, "electron_polaron_binding_meV": 7.2, "electron_polaron_mass_m_e": 0.093, "hole_frohlich_coupling": 0.762, "hole_polaron_binding_meV": 17, "hole_polaron_mass_m_e": 0.61, "mean_longitudinal_polar_phonon_meV": 23}, "structure": {"cell": {"a": 4.462, "c": 21.862}, "sites": [["Cd", "3a", 0, 0, 0], ["Cd", "3a", 0, 0, 0.4894], ["Te", "3a", 0, 0, 0.6184], ["Se", "3a", 0, 0, 0.1207]], "relaxed_in": "r²SCAN+rVV10", "starting_structure": "a calculated one from the Alexandria database"}, "ground_state": {"method": "r²SCAN+rVV10", "program": "dft", "energy_above_hull_meV_per_atom": 19, "magnetic_order": "none"}, "notes_on_the_results": {"notes": ["ε∞ is 7.20 and ε₀ is 10.5, and 1/ε∞ − 1/ε₀, as a mean over directions, is 0.0436. The longitudinal polar modes that screen most lie at about 22 meV.", "Electrons, at Γ: the conductivity mass is 0.088, and α uses ⟨√m⟩² = 0.088. Summed over the polar modes, α is 0.32, and with a mean phonon of 23 meV the length √(ħ/2mω) is 43.7 Å. The polaron is bound by 7.2 meV, and its mass is 0.093.", "Holes, at Γ: the conductivity mass is 0.52, and α uses ⟨√m⟩² = 0.51, over 2 bands. Summed over the polar modes, α is 0.76, and with a mean phonon of 23 meV the length √(ħ/2mω) is 18.1 Å. The polaron is bound by 17.5 meV, and its mass is 0.61. With the band's anisotropy, the coupling is taken to add to the polaron's mass as α = 0.90 would in a round band. By direction and band, the masses run from about 0.080 to 3.5 or more, so one mass stands for them only roughly.", "With so narrow a calculated gap, ε∞ and a light band's mass can be far off, and the polarons' values with them."]}, "run_times": {"this_property": ["r²SCAN+rVV10 finite-difference Γ-point phonons with their ground state (4 atoms, 338 k-points): 33 s on 16 vCPUs (AMD EPYC).", "r²SCAN DFPT permittivity and Born charges with their ground state (4 atoms, 338 k-points, further k-points of its own for the field's response): 39 s on 16 vCPUs (AMD EPYC).", "r²SCAN+rVV10 single point with band energies (4 atoms, 196 k-points, bands at 56 k-points): 11 s on 4 vCPUs (AMD EPYC).", "Together these used 20 vCPU-minutes."]}}